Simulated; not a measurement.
{"formula": "ZnAl2Se2S2", "space_group": "C2", "property": "piezoelectric response", "method": {"name": "r²SCAN, from the Berry phases and stresses of strained cells, the Born charges and the vibrations at Γ, at 0 K", "program": "dft", "known_error": "In our tests of r²SCAN on three crystals like wurtzite, d₃₃ was 2 to 20% from the measured one, and a soft crystal's coefficients, or those whose electrons' and atoms' parts largely cancel, can be much further off."}, "notes": ["The coefficients are the independent ones of one domain, in Voigt's notation, with x along a and y in the plane of a and b. e is for a held strain, and d for a free crystal. Both change sign in the inverted crystal.", "The remaining notes are on the crystal's structure and ground state.", "The gap in r²SCAN is typically 20 to 30% too narrow, by our tests."], "caution": "Some of these results are doubtful; see the notes after them.", "structure": {"cell": {"a": 7.628, "b": 10.602, "c": 5.439, "beta": 134.18}, "sites": [["Zn", "2a", 0, 0, 0], ["Al", "2a", 0, 0.4998, 0], ["Al", "2b", 0, 0.7402, 0.5], ["Se", "4c", 0.2345, 0.3641, 0.4903], ["S", "4c", 0.2372, 0.624, 0.9884]], "relaxed_in": "r²SCAN", "starting_structure": "a calculated one from the Materials Project"}, "values": {"largest_longitudinal_e_C_per_m2": 0.16, "largest_longitudinal_d_pC_per_N": 1.9, "largest_shear_d_pC_per_N": 3.3, "size_of_hydrostatic_d_pC_per_N": 0.1, "largest_longitudinal_g_mV_m_per_N": 26.9, "largest_thickness_coupling_k2_percent": 0.3, "largest_shear_thickness_coupling_k2_percent": 0.6, "largest_clamped_film_e31f_C_per_m2": 0.15, "largest_harvesting_figure_GPa": 0.31, "e_C_per_m2": {"e14": -0.01, "e16": 0.13, "e21": 0.14, "e22": 0.0, "e23": -0.11, "e25": 0.0, "e34": -0.09, "e36": 0.0}, "d_pC_per_N": {"d14": -0.2, "d16": 3.2, "d21": 1.7, "d22": -0.2, "d23": -1.4, "d25": 0.4, "d34": -2.1, "d36": 0.1}, "elastic_constants_GPa": {"C11": 102, "C12": 38.6, "C13": 11.8, "C22": 73.9, "C23": 37.3, "C33": 86.5, "C44": 41.6, "C55": 18.4, "C66": 40.8, "C15": -1.9, "C25": -0.3, "C35": 0.4, "C46": 0.0}}, "ground_state": {"method": "r²SCAN", "program": "dft", "energy_above_hull_meV_per_atom": 9, "magnetic_order": "none"}, "notes_on_the_results": {"notes": ["The longitudinal e is largest in size along (x, y, z) = (0.82, 0.57, 0.00), at +0.16 C/m². Of that, −0.59 comes from the electrons with the atoms held, and +0.75 from the atoms' shifts.", "A plate's most nearly longitudinal thickness vibration has a coupling k² of up to 0.3%, with the plate's normal along (x, y, z) = (0.81, 0.58, 0.00). Along it, the static permittivity with the cell held is 7.8, and the stiffness against stretching is 107 GPa. A shear thickness vibration's k² is up to 0.6%, with the normal along a. Its motion is along (x, y, z) = (0.00, 1.00, 0.00), with an e of 0.13 C/m² in size and a stiffness at zero field of 40.8 GPa. The static permittivity along that normal is 7.7.", "In a film that its substrate holds in the plane, the transverse coefficient e₃₁,f, which is the charge on its faces for a stretch in the plane, is up to 0.15 C/m² in size, with the film's normal along b. With that normal, e₃₁,f is +0.15 C/m² for a stretch along (x, y, z) = (1.00, 0.00, 0.01), against −0.11 for one across that. Of the +0.15, −0.53 comes from the electrons with the atoms held, and +0.68 from the atoms' shifts. The harvesting figure e₃₁,f²/ε is up to 0.31 GPa, with the normal along b, where the film's relative permittivity is 7.9.", "In size, the largest longitudinal d is 1.9 pC/N, along (x, y, z) = (0.82, 0.57, 0.00). The largest voltage coefficient g of a plate with electrodes on its faces, which is d over the free crystal's permittivity, both along its normal, is 26.9 mV m/N, along (x, y, z) = (0.83, 0.56, 0.00). The largest shear coefficient of any cut is 3.3 pC/N in size, with the field along a, and the shear in a plane that contains the field. The hydrostatic coefficient, which is the polarisation that an equal pressure on all sides gives, is 0.1 pC/N in size. For a field along the polar axis, in whichever sense gives the larger result, the least of the three principal strain coefficients is −1.4 pC/N.", "The electrons' and the atoms' parts largely cancel, so e and the figures that follow from it are rough.", "The remaining notes are on the crystal's structure and ground state.", "Learned potentials relaxed some other structures of this formula and put them higher, and DFT didn't calculate them, so one may still be lower."]}, "run_times": {"this_property": ["r²SCAN DFPT Γ-point phonons, permittivity and Born charges with their ground state (7 atoms, 75 k-points, further k-points of its own for the field's response): 1.7 min on 4 vCPUs (Intel Xeon 6975P-C).", "r²SCAN single point with Berry-phase polarisation, 9 runs (7 atoms, 5×5×5 k-mesh): 12 to 24 s each on 4 vCPUs (AMD EPYC), summing to 2.8 min.", "Together these used 18 vCPU-minutes."]}}